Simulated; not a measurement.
{"formula": "TiNb2Pt", "space_group": "P4_2/mmc", "property": "relaxed structure and formation energy", "method": {"name": "r²SCAN", "program": "dft", "known_error": "On alloys and other crystals with few anions or none in our tests, it missed measured formation enthalpies by 0.05 eV per atom and volumes by 1.5% on average. Its competing phases and elements may have used any of our builds. Put on one zero, their energies agreed within 0.13 meV per atom in nine of ten, but about one magnetic run in fifty ended in another state."}, "notes": ["A learned potential took the relaxation's first steps, and DFT finished it. No distortion of lower symmetry was looked for, except any that an order of spins or orbitals brings, so the crystal may be unstable against one.", "The values with spin–orbit coupling rest on a further run, with no atom moved. All the others leave it out.", "The hull is built from a list of measured and predicted phases of these elements, in the same method. Most of those were relaxed by a learned potential and then loosely by DFT, which in a few left the potential's cell as it was.", "In our tests the cohesive energies of 22 transition metals missed by 0.4 eV per atom on average, and a compound carries its elements' errors in proportion.", "The states at the Fermi level are averaged over about 0.1 eV.", "The formation energy is relative to ω-Ti (lower in r²SCAN than its usual form), bcc Nb and fcc Pt."], "values": {"formation_energy_eV_per_atom": -0.568, "energy_above_hull_meV_per_atom": 12, "cohesive_energy_eV_per_atom": 6.38, "band_gap_eV": 0.0, "states_at_fermi_level_per_eV_per_atom": 0.62, "unenhanced_sommerfeld_coefficient_mJ_per_K2_per_mol_of_atoms": 1.45, "density_g_per_cm3": 10.56, "volume_Å3_per_atom": 16.85, "magnetic_order": "none", "formation_energy_with_spin_orbit_eV_per_atom": -0.576, "band_gap_with_spin_orbit_eV": 0.0, "states_at_fermi_level_with_spin_orbit_per_eV_per_atom": 0.64, "dimensions_of_bonding": 3, "is_polar": false, "nearest_neighbours_Å": {"Nb–Nb": 2.56, "Ti–Ti": 2.56, "Nb–Pt": 2.86}, "neighbours": {"Ti": "2 Ti at 2.56 Å (180° apart), 4 Pt at 2.87 Å and 8 Nb at 3.14 Å", "Nb": "6 Nb (1 at 2.56, 1 at 2.57 and 4 at 3.14 Å), 4 Pt (2 at 2.86 and 2 at 2.87 Å) and 4 Ti at 3.14 Å", "Pt": "8 Nb (4 at 2.86 and 4 at 2.87 Å) and 4 Ti at 2.87 Å [icosahedron]"}, "lowest_mixture_of_other_formulas": [{"formula": "TiNb5Pt2", "space_group": "P-4m2", "share_of_atoms": 0.5, "formation_energy_eV_per_atom": -0.523, "structure_is_from": "OQMD"}, {"formula": "Ti3Nb3Pt2", "space_group": "R32", "share_of_atoms": 0.5, "formation_energy_eV_per_atom": -0.625, "structure_is_from": "OQMD"}], "energy_above_that_mixture_meV_per_atom": 6}, "structure": {"cell": {"a": 5.131, "c": 5.121}, "sites": [["Ti", "2e", 0, 0, 0.25], ["Nb", "4k", 0.2497, 0.5, 0.5], ["Pt", "2c", 0, 0.5, 0]], "relaxed_in": "r²SCAN", "before_relaxation": {"source": "a calculated one from the Open Quantum Materials Database", "space_group": "P4_2/mmc", "cell": {"a": 5.156, "c": 5.11}, "sites": [["Ti", "2e", 0, 0, 0.25], ["Nb", "4k", 0.2492, 0.5, 0.5], ["Pt", "2c", 0, 0.5, 0]]}}, "notes_on_the_results": {"notes": ["The crystal lies 12 meV per atom above another structure of this formula, one built by analogy with a form of TiV₂Pt, in space group Ama2. That structure has a formation energy of −0.579 eV per atom and 16.8 Å³ per atom, and is listed with 8 atoms in its primitive cell. On its own mesh of k-points, that structure's gap is zero in r²SCAN.", "The relaxed crystal is itself among the listed phases, one from OQMD.", "No lower state came from starting with parallel or opposed spins."]}, "run_times": {"relaxation_and_ground_state": ["The learned potential PET-MAD, first guess at the structure, which DFT may not use (8 atoms): 11 s on 4 vCPUs (AMD EPYC).", "r²SCAN single point, 10 runs: from 8 s (8 atoms, 250 k-points, light settings) to 30 s (16 atoms, 128 k-points, spin-polarised, light settings) on 4 vCPUs (AMD EPYC), summing to 2.6 min.", "r²SCAN single point, 2 runs (16 atoms, spin-polarised, light settings): 19 s (5×5×5 k-mesh) and 25 s (128 k-points) on 16 vCPUs (AMD EPYC).", "r²SCAN relaxation (8 atoms, 250 k-points, 5 steps): 13 s on 4 vCPUs (AMD EPYC).", "r²SCAN single point with band energies (8 atoms, 320 k-points, bands at 168 k-points): 18 s on 4 vCPUs (AMD EPYC).", "r²SCAN single point with density of states (8 atoms, 128 k-points, 1,024-point k-mesh for the density of states): 16 s on 4 vCPUs (AMD EPYC).", "r²SCAN+SOC single point with density of states (8 atoms, 128 k-points, 1,024-point k-mesh for the density of states): 14 s on 16 vCPUs (AMD EPYC).", "Together these used 30 vCPU-minutes."]}}